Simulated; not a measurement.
{"formula": "CoFeSe4", "space_group": "P2_1/c", "property": "orbital make-up of the electronic states", "method": {"name": "r²SCAN, with Löwdin's projections of the states", "program": "our DFT code", "known_error": "In our tests on 61 crystals, our DFT code and VASP agreed within 0.05 eV on a centre and 1 point on a share nine times in ten, but another choice of orbitals often changes a share by 10 to 60% of itself, and typically moves a centre by 0.1 eV, or by 0.3 for an early metal's d and 0.7 for a metal's p."}, "notes": ["Our DFT code projects the states on free atoms' orbitals, made orthogonal by Löwdin's method, and our own script averages over energy, so counts and shares are approximate.", "A shell's centre is the mean energy of the middle 80% of its filled states, over all its element's atoms, and its marks are the means around their 10% and 90% points. Its count includes its share of the bonds, so a formally empty shell has one too.", "Energies are from the Fermi level, and states are counted down to −12 eV, or −17 for Se 4p. A shell may have gaps between its marks, so its centre is a mean and needn't be a level. Weight in a distant band can pull a mark far out, and the centre too.", "Densities of states are of both spins, and are converged to about 5%, except beside narrow peaks and in dips. Those at the Fermi level are averaged over about 0.1 eV, so beside a steep edge they take in its tail.", "The rest of the states lies in shells that aren't named, such as most elements' outer s, or in no orbital, as between the atoms. Most metals' empty p shells aren't projected on, so their neighbours' counts and shares take in part of that weight.", "These states are calculated without spin–orbit coupling, which would split Se 4p.", "The remaining notes are on the crystal's structure and ground state.", "Without a U, r²SCAN can turn an insulating sulfide or selenide with moments into a metal, as r²SCAN did GaV₄S₈ in our tests, though most such metals had no gap in HSE06 either.", "r²SCAN can give a metal moments that are too large, or that the real one lacks, and can choose the wrong order."], "values": {"filled_shells": {"Co 3d": {"electrons_per_atom": 7.8, "centre_eV": -1.92, "lower_mark_eV": -4.2, "upper_mark_eV": -0.9}, "Fe 3d": {"electrons_per_atom": 6.9, "centre_eV": -1.74, "lower_mark_eV": -4.2, "upper_mark_eV": -0.9}, "Se 4p": {"electrons_per_atom": 4.3, "centre_eV": -4.6, "lower_mark_eV": -7.5, "upper_mark_eV": -2.1}}, "states_at_the_fermi_level_per_eV_per_atom": 0.28, "mean_states_per_eV_per_atom_in_ranges_from_the_fermi_level": {"−1.5 to 0 eV": 0.91, "−0.3 to 0 eV": 0.3, "0 to 0.3 eV": 0.35, "0 to 1.5 eV": 0.51}, "shares_at_the_fermi_level_percent": {"Se 4p": 39, "Co 3d": 30, "Fe 3d": 25, "the rest": 6}, "states_at_the_fermi_level_per_eV_per_atom_of_its_element": {"Co 3d": 0.51, "Fe 3d": 0.42, "Se 4p": 0.17}}, "structure": {"cell": {"a": 5.818, "b": 5.845, "c": 5.837, "beta": 90.02}, "sites": [["Co", "2a", 0, 0, 0], ["Fe", "2d", 0.5, 0, 0.5], ["Se", "4e", 0.1251, 0.118, 0.3835], ["Se", "4e", 0.3831, 0.624, 0.376]], "relaxed_in": "r²SCAN", "starting_structure": "a calculated one from the Alexandria database"}, "ground_state": {"method": "r²SCAN", "program": "our DFT code", "energy_above_hull_meV_per_atom": 44, "magnetic_order": "ferromagnetic"}, "notes_on_the_results": {"notes": ["Within 1.5 eV of the Fermi level the density of states, per eV and atom and averaged over about 0.1 eV, is highest (2.19) at −1.10 eV. It stays above half of that from −1.83 to −0.93 eV, which reaches beyond those 1.5 eV. Within 1.5 eV of the Fermi level it is lowest (0.074) at −0.70 eV."]}, "run_times": {"this_property": ["Our DFT code, r²SCAN single point with density of states (12 atoms, 6×6×6 k-mesh, 1,452-point k-mesh for the density of states, spin-polarised): 3.8 min on 16 vCPUs (Intel Xeon)."]}}